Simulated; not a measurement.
{"formula": "Ti4V2Ge3C3", "space_group": "C2/c", "property": "electric field gradients and quadrupole couplings", "method": {"name": "r²SCAN", "program": "dft", "known_error": "In our tests on 74 crystals, 83 quadrupole couplings of various elements lay typically 10% from the measured ones, and within 25% four times in five, though small ones can be far off."}, "notes": ["The gradients are for atoms at rest. Vzz is the tensor's principal value of largest size. A coupling is the size of eQVzz/h, for the isotope's tabulated quadrupole moment Q (Stone, IAEA, INDC(NDS)-0833, 2021). A site's number counts its element's sites in the structure's order."], "caution": "Some of these results are doubtful; see the notes after them.", "structure": {"cell": {"a": 9.112, "b": 5.259, "c": 13.071, "beta": 103.47}, "sites": [["Ti", "8f", 0.1143, 0.081, 0.0927], ["Ti", "8f", 0.2178, 0.0846, 0.4074], ["V", "8f", 0.057, 0.4149, 0.916], ["Ge", "4e", 0, 0.8923, 0.25], ["Ge", "8f", 0.1543, 0.4302, 0.2494], ["C", "4c", 0.25, 0.25, 0], ["C", "8f", 0.0821, 0.2537, 0.5]], "relaxed_in": "r²SCAN", "starting_structure": "a calculated one from the Open Quantum Materials Database"}, "values": {"sites": {"Ti1": {"Vzz_1e21_V_per_m2": 0.75, "asymmetry": 0.85, "isotope": "49Ti", "quadrupole_coupling_size_MHz": 4.5, "highest_NQR_line_MHz": 0.889}, "Ti2": {"Vzz_1e21_V_per_m2": 0.71, "asymmetry": 0.85, "isotope": "49Ti", "quadrupole_coupling_size_MHz": 4.25, "highest_NQR_line_MHz": 0.839}, "V": {"Vzz_1e21_V_per_m2": -0.78, "asymmetry": 0.81, "Vzz_axis": "at 89° to its shortest bond (to C)", "isotope": "51V", "quadrupole_coupling_size_MHz": 0.978, "highest_NQR_line_MHz": 0.195}, "Ge1": {"Vzz_1e21_V_per_m2": -18.9, "asymmetry": 0.02, "isotope": "73Ge", "quadrupole_coupling_size_MHz": 89.8, "highest_NQR_line_MHz": 15.0}, "Ge2": {"Vzz_1e21_V_per_m2": -19.4, "asymmetry": 0.02, "isotope": "73Ge", "quadrupole_coupling_size_MHz": 91.9, "highest_NQR_line_MHz": 15.3}, "C1": {"Vzz_1e21_V_per_m2": 0.23, "asymmetry": 0.98}, "C2": {"Vzz_1e21_V_per_m2": 0.2, "asymmetry": 0.73}}}, "ground_state": {"method": "r²SCAN", "program": "dft", "energy_above_hull_meV_per_atom": 5, "magnetic_order": "none"}, "notes_on_the_results": {"notes": ["By Löwdin's projections, V's d orbitals hold 3.89 electrons, and dxy + dx²−y² − (dxz + dyz)/2 − dz² is −0.02, with z along the axis of Vzz. These counts move charge from anions to cations, so they compare only between sites with like neighbours, and to about 0.03 electron. A positive imbalance makes Vzz more positive, but uneven p orbitals, which aren't counted, often outweigh it.", "At Ti1, Ti2, Ge1, Ge2, C1 and C2, a coarser mesh of k-points may change the gradient by up to a quarter, or by 0.04 × 10²¹ V/m² where it is small.", "Where the asymmetry is near 1, Vzz's sign and axis say little."]}, "run_times": {"this_property": ["r²SCAN single point with electric field gradients, 2 runs (24 atoms): 42 s (300 k-points) and 78 s (676 k-points) on 16 vCPUs (Intel Xeon).", "r²SCAN single point (24 atoms, 300 k-points): 49 s on 16 vCPUs (Intel Xeon).", "Together these used 45 vCPU-minutes."]}}